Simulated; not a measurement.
{"formula": "LiCa2Rh3", "space_group": "R-3m", "property": "optical response and colour of a metal", "method": {"name": "r²SCAN", "program": "dft", "known_error": "In our tests on 21 metals, its reflectance near 633 nm missed the measured one by 4 percentage points in the median, but by 19 to 28 in copper, TiN and AuAl₂, and in an earlier test by 38 in VN."}, "notes": ["The spectrum is that of independent particles, without local fields or spin–orbit coupling. The free electrons' damping isn't calculated, but taken as 0.1 eV. The transitions between bands are smeared by 0.1 eV, and their lifetimes, which would smooth peaks and dips, are left out.", "These are the figures of the magnetic order that is given, and can change much with that order. The plasma energy and colour can be far off if the moments are false.", "The lowest plasmon is taken as the first energy at which ε₁ rises through zero with an ε₂ under 2, or under 5 if that zero is sharp. The strongest peak of energy loss can lie far higher. Over 8 eV ε₁ often grazes zero, so the plasmon can be many eV wide, and another zero could have counted. Its energy hasn't been tested against measurement.", "The remaining notes are on the crystal's structure and ground state.", "r²SCAN can give a metal moments that are too large, or that the real one lacks, and can choose the wrong order."], "caution": "The crystal's structure or ground state is in some doubt; see the notes after the results.", "structure": {"cell": {"a": 5.329, "c": 13.076}, "sites": [["Li", "3a", 0, 0, 0], ["Ca", "6c", 0, 0, 0.3805], ["Rh", "9d", 0.5, 0, 0.5]], "relaxed_in": "r²SCAN", "starting_structure": "a guess, made by putting other elements into another crystal's structure, and relaxing or resizing it with learned potentials"}, "values": {"unscreened_plasma_energy_of_free_electrons_eV": 4.48, "least_unscreened_plasma_energy_over_polarisations_eV": 1.72, "polarisation_of_plasmon_and_onset": "across c", "lowest_plasmon_eV": 9.01, "interband_onset_eV": null, "reflectance_percent": {"450 nm": 59, "550 nm": 62, "633 nm": 58, "650 nm": 59}, "permittivity_at_633_nm": {"ε1": -0.12, "ε2": 14}, "dip_in_reflectance": {"wavelength_nm": 620, "reflectance_percent": 58}, "interband_ε2": {"0.5 eV": 25, "0.75 eV": 30, "1 eV": 49, "1.25 eV": 29, "1.5 eV": 16, "2 eV": 14, "3 eV": 13, "5 eV": 5.7}, "plasmonic_quality_−ε1/ε2_at_633_nm": 0.01, "colour_CIELAB": {"L*": 82, "a*": -3, "b*": 1, "C*": 3}, "sunlight_absorbed_by_an_opaque_piece_percent": 39, "daylight_through_a_10_nm_film_percent": 20, "width_of_hyperbolic_range_eV": 0.1, "absorption_of_a_small_sphere_in_water_um2_per_um3": {"400 to 700 nm": 15, "700 to 1350 nm": 3.0}, "mean_interband_ε2_from_800_to_2500_nm": 31}, "ground_state": {"method": "r²SCAN", "program": "dft", "energy_above_hull_meV_per_atom": 0, "magnetic_order": "ferromagnetic", "kind_of_order_is_decided_in_this_method": false}, "notes_on_the_results": {"notes": ["A reflectance is a flat surface's at normal incidence, and the colour is that of its mirror reflection in daylight. They and ε are means over polarisations. The film is free-standing, and the sunlight is AM1.5G. The sphere is far smaller than the wavelength, and a value for a range is a mean over photon energy. The dip is the lowest clear local minimum from 390 to 750 nm, and its place is only rough.", "The crystal is so anisotropic that the film is calculated from the whole tensor of ε, and not from its mean. The film's value is the daylight that passes through flat grains which are much wider than the wavelength, averaged over all their orientations, for unpolarised light that falls face on. A single crystal 10 nm thick would pass 18 to 24%, depending on its orientation. A film whose grains are far smaller than its thickness would pass 21%, by Bruggeman's effective medium. We haven't tested either model of the grains against a measured film, and grains of a size between them can give a value outside both.", "The free electrons' plasma energy is 4.48 eV (5.4 across c and 1.7 along c). The plasmon is given for light polarised across c, where the crystal conducts best. That polarisation's ε₁ first rises through zero at 0.84 eV, but with an ε₂ of 57 that is too damped to count as a plasmon. The lowest zero that is sharp, or has little loss, is the plasmon at 9.01 eV.", "Up to 8 eV, the mean ε₂ of the transitions between bands has local peaks of 49 at 1.0 eV and 19 at 2.4 eV. For light polarised across c, the ε₂ of the transitions between bands is already over 1 at 0.3 eV, the lowest energy that is looked at, so no onset is given. A clear window, in which it stays under 1 just above the plasmon, is looked for only where the plasmon lies under 5 eV.", "At 633 nm, by axis, ε is −11 + 18i across c and 22 + 6.7i along c. Depending on the polarisation, it reflects 66% across c and 43% along c, a contrast of 23 points.", "The absorption of a small sphere of it in water has no strong, clear peak between 0.5 and 5 eV, but rises to 96 μm² per μm³ by 5 eV. The sphere's plasmon needs ε₁ near −3.5 and a small ε₂.", "From 1.35 eV to 1.45 eV the crystal is hyperbolic: ε₁ is negative for one polarisation and positive for another, and in both larger in size than ε₂. The loss matters least at 1.40 eV, where ε is −27 + 27i across c and 16 + 4.8i along c. Its lower end is set by the negative ε₁, and just beyond it ε is −31 + 31i across c. Its upper end is set by the negative ε₁, and just beyond it ε is −23 + 24i across c.", "The remaining notes are on the crystal's structure and ground state.", "The magnetic order is undecided, since the lowest states are too close to rank with confidence.", "The ground state leaves out spin–orbit coupling, which is strong on Rh, and can change or remove the moments, and with them the order and any gap."]}, "run_times": {"this_property": ["r²SCAN single point with independent-particle optics (6 atoms, 1,024 k-points, 97 bands, k·p interpolation between the k-points, spin-polarised): 92 s on 4 vCPUs (AMD EPYC)."]}}